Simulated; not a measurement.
{"series": "Guests put into the same voids of amorphous Ta₅₀Si₂₀N₃₀, in which only the guest changes", "guest": "La", "host": "amorphous Ta₅₀Si₂₀N₃₀", "what": "One extra La atom, put in turn into each cell's roomiest void and the roomiest that lies 4.5 Å or more from that, and the lowest way that was found out of the place in which it comes to rest. That can be the site of a host atom, which it has pushed away. These are single hops, often uphill or with neighbours moving too, and not a path across the film.", "method": "Plane-wave PAW DFT in our DFT code, in neutral cells at the host's own lattice, with a Gaussian smearing of 0.1 eV and no vibrational terms. r²SCAN relaxed the atoms to about 0.025 eV/Å, and ran climbing-image elastic bands to 0.06, at the one k-point (¼, ¼, ¼) and without the program's default test that a top has only one unstable direction. Its energies are single points with a search for lower electronic states, on a shifted 2×2×2 mesh, with a smooth cutoff centred on 510 eV, and are extrapolated to no smearing. PBEsol and RPBE have the same structures, scaled to the host's volume in that functional, with no relaxation or search of their own, so a very low barrier can come out negative. They start from r²SCAN's state, or for a foreign guest from V to Ni afresh, with a moment on it.", "search": "The learned potential PET-MAD-S 1.6 let the guest fall, up to six times, to any lower state that it found within 2 Å or behind a barrier under 0.3 eV. It then pulled it in up to 16 directions until it rested in a well 2 Å or more away, and relaxed up to six of those paths. r²SCAN ran up to four of the lowest. From r²SCAN's start, another learned potential then made bands to up to 32 points around the guest, and r²SCAN ran up to three of the lowest. Where r²SCAN met a lower start, both searches proposed again from there, for up to six rounds in all. r²SCAN's lowest band from the last start that moves the guest 1.8 Å or more is given, with any that ends in a well preferred.", "definitions": "The solution energy is the cell's with the guest, less the host's and that of an atom of the guest's element. Where the host relaxed to a lower state once the guest was taken out, that state is the reference (host_settled_by_eV). The barrier is the path's top over its start, and the top over the element is the sum of those two. Any settling of the glass along the path counts in its top and end. Where the guest's resting place includes the chief moves of a still lower state, which the same cell reached once a guest was taken out in another run, that one is the reference (host_settled_in_another_run_by_eV). An element's reference is its crystal, relaxed in each functional: double hexagonal close-packed La. A rate is (kT/h) exp(−barrier/kT), with that prefactor assumed, for a guest that is already at the start. It ignores the hop back, and so is no rate of diffusion. Neighbours lie within 0.45 Å of the sum of the two covalent radii. Charges and volumes are Bader's, and are null where the program warned of unstable basins at or beside the guest, and for Be, whose charges proved erratic. Moments are Hirshfeld's, and in a host that is otherwise no magnet a small one on the cell alone may be an artefact. atoms_near lists those within 3.6 Å of the guest, by their x, y and z from it in Å. band is at the one k-point, and gives each image's distance of the guest from its start in Å, and its energy in eV. Of the other bands, an unfinished one was usually stopped as too high, so its top is no saddle, and one to no well ends under 0.05 eV below its top. band's_warnings are the program's own codes. estimated_change_at_a_relaxed_volume_eV comes from the pressures and the bulk modulus, and isn't included in any value.", "lab_check": "This missed its check. It rests on three loose measurements of Cu's activation energy, with a mark of 25% on average. The last probably includes the energy of solution, and our mean top over the element is 58% under it. We found no value that we could use for amorphous Ta–N, Ta–Si–N, Ti–Si–N, W–N or a carbide. In 32 scored cases in metallic glasses the same barrier was on average 53% off, and too low in all. So these single hops' barriers and rates shouldn't be taken for those of long-range diffusion. No solution energy was checked.", "known_errors": "Sites differ, so in nitrides and carbides a case's mean solution energy has a standard error of about 0.24 eV (34% of its typical size), and its mean barrier one of 0.23 eV (18%). In other hosts those are 0.16 eV (26%) and 0.18 eV (16%). A missed path leaves a barrier too high, and a missed site leaves a solution energy too high and usually its barrier too low. A settling of the glass that no run exposed counts as binding, and leaves a solution energy too low. The later rounds of the search lowered the first round's top by over 0.1 eV in 161 of 791 voids. In 5% of hops the motion across the top is chiefly the host's, so the barrier of the guest's own step may differ. In 15 cases, a search twice as hard from another seed moved 90 solution energies by a mean of 0.24 eV (31% of their mean size): 22 down and 14 up by over 0.1 eV, and at worst by 2.0. It moved 88 barriers by a mean of 0.29 eV (22% of their mean size): 22 down and 24 up by over 0.1 eV, and at worst by 2.5. It moved those 15 cases' mean barriers by a mean of 0.16 eV (12% of their mean size). Going from the one k-point to the mesh moved 1309 barriers of voids and vacancies by a mean of 0.05 eV (5% of their mean size), and a 3×3×3 mesh then moved 16 voids' barriers by a mean of 0.02 eV (1% of their mean size). VASP's r²SCAN, on the same structures, differed from 23 barriers by a mean of 0.005 eV (0.5% of their mean size). The test of a top's order left 13 voids' barriers unchanged, 12 of them in metallic glasses. Three more, in trial cells of nitrides, gave no comparison, as the repeat found a lower start. No larger cell was tried.", "the_host": {"cells": "3 periodic cells with no surface, chosen from four or five for a low energy and no strong Bragg peak, though so small a cell can be partly ordered or demixed. Learned potentials quenched them from the melt (NEP89, under 1 GPa, at about 9, 30 and 100 K/ps), with springs to keep hot anions from pairing. The learned PET-MAD-S 1.6 annealed each briefly and kept whichever of 750 or more local disturbances, swaps of unlike atoms among them, lowered it, and r²SCAN relaxed it to about zero stress. Such a glass can still settle further, and a deposited film can be more porous, less pure or crystalline.", "atoms_in_a_cell": {"N": 33, "Si": 22, "Ta": 55}, "in_r²SCAN_without_spin": {"density_g_cm3": 12.28, "one_cell's_rough_bulk_modulus_GPa": 220, "states_at_the_Fermi_level_per_eV_and_atom": 0.37, "mean_Bader_charges_e": {"N": -1.72, "Si": -0.85, "Ta": 1.37}}}, "over_the_voids": {"solution_energy_eV": {"count": 6, "mean": {"r²SCAN": 0.88, "PBEsol": 0.6, "RPBE": 0.83}, "r²SCAN's_range": [-0.24, 2.39], "r²SCAN's_standard_error": 0.42, "methods'_agreement_beyond_0.05_eV": {"on_each_member's_sign": {"agree": 6, "disagree": 0}, "on_each_pair's_order": {"agree": 13, "disagree": 1, "too_close_to_tell": 1}}}, "barrier_eV": {"count": 4, "mean": {"r²SCAN": 1.38, "PBEsol": 1.32, "RPBE": 1.25}, "r²SCAN's_range": [0.9, 2.18], "r²SCAN's_standard_error": 0.28, "methods'_agreement_beyond_0.05_eV": {"on_each_member's_sign": {"agree": 4, "disagree": 0}, "on_each_pair's_order": {"agree": 3, "disagree": 2, "too_close_to_tell": 1}}}, "top_over_the_element_eV": {"count": 4, "mean": {"r²SCAN": 2.53, "PBEsol": 2.2, "RPBE": 2.32}, "r²SCAN's_range": [0.93, 3.66], "r²SCAN's_standard_error": 0.58, "methods'_agreement_beyond_0.05_eV": {"on_each_member's_sign": {"agree": 4, "disagree": 0}, "on_each_pair's_order": {"agree": 6, "disagree": 0}}}}, "voids": [{"cell": 1, "solution_energy_eV": {"r²SCAN": -0.24, "PBEsol": -0.62, "RPBE": -0.28}, "barrier_eV": {"r²SCAN": 1.17, "PBEsol": 1.2, "RPBE": 1.0}, "top_over_the_element_eV": {"r²SCAN": 0.93, "PBEsol": 0.58, "RPBE": 0.72}, "end_over_start_eV": {"r²SCAN": 0.82, "PBEsol": 0.89, "RPBE": 0.72}, "log10_of_the_hop's_rate_per_s": {"100 °C": {"r²SCAN": -3.0, "PBEsol": -3.3, "RPBE": -0.6, "spread": 2.7}, "400 °C": {"r²SCAN": 4.4, "PBEsol": 4.2, "RPBE": 5.7, "spread": 1.5}}, "in_r²SCAN": {"start's_distance_from_the_void_Å": 3.5, "at_the_start": {"neighbours": {"N": {"count": 1, "shortest_Å": 2.77, "mean_Å": 2.77}, "Si": {"count": 8, "shortest_Å": 2.99, "mean_Å": 3.13}, "Ta": {"count": 9, "shortest_Å": 3.21, "mean_Å": 3.64}}, "charge_e": 1.35, "volume_Å³": 20.6, "moment_μB": 0.0, "atoms_near": "N -2.52 -0.56 1.00; Si 0.54 -0.03 2.94; Si 0.36 -2.99 -0.15; Si -1.76 2.48 0.38; Si -0.97 -2.24 -1.90; Si 2.10 -1.43 1.82; Si 1.42 1.97 -1.97; Ta -0.71 0.22 -3.12; Ta -1.90 0.79 2.47; Si 3.09 -0.73 -0.66; Si -2.67 1.29 -1.64; Ta -3.05 -1.15 -1.11; Ta 1.55 -2.15 -2.32; Ta 0.20 2.79 2.18"}, "host_atoms_displaced_over_1_Å_at_the_start": {"N": 1, "Si": 2, "Ta": 2}, "rise_in_the_cell's_pressure_on_insertion_GPa": 3.68, "estimated_change_at_a_relaxed_volume_eV": {"solution_energy": -0.27, "barrier": -0.06}, "at_the_top": {"neighbours": {"Si": {"count": 6, "shortest_Å": 2.66, "mean_Å": 3.06}, "Ta": {"count": 8, "shortest_Å": 3.01, "mean_Å": 3.57}}, "charge_e": null, "moment_μB": 0.0, "atoms_near": "Si 0.18 0.92 -2.49; Si -0.57 -1.78 2.09; Si -2.66 1.25 0.50; Ta 1.82 -0.28 2.38; Si 2.27 -1.93 -0.67; N -0.12 3.07 1.12; Si -0.36 -3.25 0.21; Ta -0.81 1.93 2.59; Ta -2.03 2.14 -1.86; Ta -1.71 -1.03 -2.97"}, "moving_most_across_the_top": "the guest", "at_the_end": {"neighbours": {"N": {"count": 2, "shortest_Å": 2.62, "mean_Å": 2.8}, "Si": {"count": 6, "shortest_Å": 2.82, "mean_Å": 3.14}, "Ta": {"count": 9, "shortest_Å": 3.16, "mean_Å": 3.47}}, "charge_e": 1.23, "volume_Å³": 20.3, "moment_μB": 0.0}, "jump_Å": 2.49, "neighbours_left_behind": 10, "other_atoms_that_moved_over_1_Å": ["Si 1.5", "Si 1.4", "Si 1.1", "Si 1.1"], "band": [[0.0, 0.0], [0.2, 0.26], [0.3, 0.26], [0.4, 0.28], [0.7, 0.74], [1.1, 1.15], [1.6], [2.1, 1.08], [2.4, 0.84], [2.5, 0.7]], "moved_with_spin": false, "rise_in_the_cell's_pressure_from_start_to_top_GPa": 0.36}}, {"cell": 1, "no_barrier": "The search confirmed no path to another well. That sets no bound on its barrier.", "solution_energy_eV": {"r²SCAN": -0.19, "PBEsol": -0.44, "RPBE": -0.17}, "in_r²SCAN": {"start's_distance_from_the_void_Å": 1.6, "at_the_start": {"neighbours": {"N": {"count": 4, "shortest_Å": 2.44, "mean_Å": 2.64}, "Si": {"count": 4, "shortest_Å": 3.0, "mean_Å": 3.29}, "Ta": {"count": 12, "shortest_Å": 3.15, "mean_Å": 3.46}}, "charge_e": 1.49, "volume_Å³": 18.7, "moment_μB": 0.0, "atoms_near": "N -0.87 0.75 -2.16; N 0.36 -1.64 1.83; N 1.42 2.01 -0.34; Si -2.32 -1.89 -0.21; N 0.29 1.18 2.90; Ta 1.17 1.65 -2.42; Ta 2.03 -0.47 2.37; Si 2.93 -1.33 0.03; Ta -3.08 0.37 1.02; Ta 0.82 -3.17 0.48; Ta -1.63 -1.71 2.33; Ta 1.27 2.59 1.67; Si 1.63 -2.22 -2.00; Ta 0.12 -0.67 -3.48; Ta 3.31 1.24 -0.24; Si -2.04 2.83 0.67; Ta -1.73 2.55 -1.79; Ta -2.79 -0.19 -2.21"}, "host_atoms_displaced_over_1_Å_at_the_start": {"N": 1, "Si": 1, "Ta": 2}, "rise_in_the_cell's_pressure_on_insertion_GPa": 2.99, "estimated_change_at_a_relaxed_volume_eV": {"solution_energy": -0.18}}}, {"cell": 2, "solution_energy_eV": {"r²SCAN": 0.82, "PBEsol": 0.8, "RPBE": 0.79}, "barrier_eV": {"r²SCAN": 2.18, "PBEsol": 1.99, "RPBE": 1.99}, "top_over_the_element_eV": {"r²SCAN": 3.0, "PBEsol": 2.79, "RPBE": 2.78}, "end_over_start_eV": {"r²SCAN": 2.11, "PBEsol": 1.92, "RPBE": 1.98}, "log10_of_the_hop's_rate_per_s": {"100 °C": {"r²SCAN": -16.6, "PBEsol": -14.0, "RPBE": -14.0, "spread": 2.6}, "400 °C": {"r²SCAN": -3.2, "PBEsol": -1.7, "RPBE": -1.7, "spread": 1.5}}, "in_r²SCAN": {"start's_distance_from_the_void_Å": 1.6, "at_the_start": {"neighbours": {"N": {"count": 4, "shortest_Å": 2.32, "mean_Å": 2.44}, "Si": {"count": 2, "shortest_Å": 2.8, "mean_Å": 2.87}, "Ta": {"count": 11, "shortest_Å": 3.12, "mean_Å": 3.51}}, "charge_e": 1.51, "volume_Å³": 18.1, "moment_μB": 0.0, "atoms_near": "N -0.57 -1.62 -1.55; N 1.79 0.57 1.47; N -2.45 0.03 0.48; N -0.44 -1.29 2.16; Si 2.00 0.79 -1.80; Si -0.41 2.90 0.14; Ta -1.87 0.96 2.31; Ta -0.63 1.94 -2.42; Ta 1.54 -1.15 2.53; Ta -2.30 -1.90 1.24; Ta -2.78 1.90 -0.25; Ta 0.45 -1.04 -3.25; Ta 3.44 0.48 0.31; Ta 0.50 -3.25 -1.20"}, "host_atoms_displaced_over_1_Å_at_the_start": {"N": 1, "Si": 1, "Ta": 2}, "rise_in_the_cell's_pressure_on_insertion_GPa": 4.31, "estimated_change_at_a_relaxed_volume_eV": {"solution_energy": -0.4, "barrier": 0.07}, "at_the_top": {"neighbours": {"N": {"count": 5, "shortest_Å": 2.31, "mean_Å": 2.52}, "Si": {"count": 2, "shortest_Å": 2.68, "mean_Å": 2.92}, "Ta": {"count": 12, "shortest_Å": 2.95, "mean_Å": 3.54}}, "volume_Å³": 18.1, "moment_μB": 0.0, "atoms_near": "N 0.34 -2.23 0.49; N 2.31 -0.04 0.61; N -0.44 -1.47 -2.01; N 0.01 1.79 1.89; Si -0.24 2.66 -0.21; N -2.66 -0.12 -0.72; Ta -1.90 -2.25 -0.13; Ta 1.91 1.85 1.35; Ta -1.72 0.06 -2.59; Si -0.06 -2.28 2.20; Ta 1.01 -2.80 -1.49; Ta -0.50 0.35 3.32; Ta -2.74 2.08 -0.72; Ta 2.46 -0.86 2.46"}, "moving_most_across_the_top": "the guest", "at_the_end": {"neighbours": {"N": {"count": 5, "shortest_Å": 2.35, "mean_Å": 2.56}, "Si": {"count": 2, "shortest_Å": 2.71, "mean_Å": 2.92}, "Ta": {"count": 13, "shortest_Å": 3.03, "mean_Å": 3.56}}, "charge_e": 1.49, "volume_Å³": 18.3, "moment_μB": 0.0}, "jump_Å": 2.72, "neighbours_left_behind": 8, "other_atoms_that_moved_over_1_Å": ["Ta 1.5", "Ta 1.4", "Si 1.3", "Ta 1.3"], "band": [[0.0, 0.0], [0.2, 0.17], [0.2, 0.35], [1.1, 1.18], [1.5, 1.23], [1.6, 1.12], [1.8, 1.93], [1.9, 2.02], [2.2, 2.11], [2.5, 2.28], [2.7, 2.15]], "other_bands'_tops_eV": ["2.49 (unfinished)", "3.61 (unfinished)"], "moved_with_spin": false, "rise_in_the_cell's_pressure_from_start_to_top_GPa": -0.43}}, {"cell": 2, "took_the_site_of_a_host_atom": "Ta", "no_barrier": "The search confirmed no path to another well. That sets no bound on its barrier.", "solution_energy_eV": {"r²SCAN": 0.87, "PBEsol": 0.52, "RPBE": 0.86}, "host_settled_in_another_run_by_eV": {"r²SCAN": 0.66}, "in_r²SCAN": {"start's_distance_from_the_void_Å": 1.6, "at_the_start": {"neighbours": {"N": {"count": 4, "shortest_Å": 2.35, "mean_Å": 2.73}, "Si": {"count": 3, "shortest_Å": 2.86, "mean_Å": 3.09}, "Ta": {"count": 14, "shortest_Å": 3.01, "mean_Å": 3.49}}, "charge_e": 1.39, "volume_Å³": 18.8, "moment_μB": 0.0, "atoms_near": "N 1.02 1.52 1.48; N 1.07 0.45 -2.38; Si -2.41 0.21 -1.53; N -1.60 1.29 2.02; Ta -1.28 -2.31 -1.45; N -0.54 -1.19 2.73; Si -2.95 -1.10 0.43; Ta -0.42 2.91 1.22; Si 2.99 -1.18 0.23; Ta 0.19 0.81 3.15; Ta 1.39 -1.95 2.23; Ta 2.92 0.77 -1.32; Ta 1.87 -1.62 -2.37; Ta 2.88 0.87 1.66; N 0.36 3.40 -0.74; Ta -1.39 -2.82 1.62"}, "host_atoms_displaced_over_1_Å_at_the_start": {"N": 2, "Ta": 3}, "rise_in_the_cell's_pressure_on_insertion_GPa": 2.77, "estimated_change_at_a_relaxed_volume_eV": {"solution_energy": -0.1}}}, {"cell": 3, "doubts": ["Some of these results are doubtful; see the notes after them."], "solution_energy_eV": {"r²SCAN": 1.64, "PBEsol": 1.28, "RPBE": 1.5}, "barrier_eV": {"r²SCAN": 0.9, "PBEsol": 1.19, "RPBE": 0.88}, "top_over_the_element_eV": {"r²SCAN": 2.54, "PBEsol": 2.47, "RPBE": 2.38}, "end_over_start_eV": {"r²SCAN": 0.94, "PBEsol": 1.08, "RPBE": 1.06}, "log10_of_the_hop's_rate_per_s": {"100 °C": {"r²SCAN": 0.7, "PBEsol": -3.2, "RPBE": 1.0, "spread": 4.2}, "400 °C": {"r²SCAN": 6.4, "PBEsol": 4.2, "RPBE": 6.5, "spread": 2.3}}, "in_r²SCAN": {"start's_distance_from_the_void_Å": 1.6, "at_the_start": {"neighbours": {"N": {"count": 3, "shortest_Å": 2.38, "mean_Å": 2.44}, "Si": {"count": 3, "shortest_Å": 2.68, "mean_Å": 2.94}, "Ta": {"count": 11, "shortest_Å": 2.96, "mean_Å": 3.3}}, "charge_e": 1.19, "volume_Å³": 17.3, "moment_μB": 0.0, "atoms_near": "N -2.25 0.61 0.47; N -0.93 -2.24 0.44; N 0.63 0.31 2.37; Si 2.50 -0.80 -0.50; Si 0.69 1.54 -2.08; Ta 0.32 -2.61 -1.36; Ta -0.14 -1.68 2.46; Ta -1.95 2.01 -1.23; Ta -1.48 1.08 2.45; Ta 1.35 2.26 1.89; Ta -2.75 -1.39 1.04; Ta -0.90 -0.14 -3.15; Ta 2.74 -0.32 1.92; Si 1.94 -2.69 1.00"}, "host_atoms_displaced_over_1_Å_at_the_start": {"Si": 2}, "rise_in_the_cell's_pressure_on_insertion_GPa": 3.93, "estimated_change_at_a_relaxed_volume_eV": {"solution_energy": -0.34, "barrier": -0.25}, "at_the_top": {"neighbours": {"N": {"count": 3, "shortest_Å": 2.39, "mean_Å": 2.67}, "Si": {"count": 4, "shortest_Å": 2.84, "mean_Å": 3.2}, "Ta": {"count": 12, "shortest_Å": 3.19, "mean_Å": 3.58}}, "charge_e": 1.41, "volume_Å³": 19.8, "moment_μB": 0.0, "atoms_near": "N -1.05 0.62 2.06; N 0.18 -2.06 1.88; N -2.48 0.46 -1.26; Si -1.17 -2.55 -0.40; Si 2.49 1.35 -0.40; Ta -0.86 2.66 1.52; Ta 0.61 -0.36 -3.18; Ta 1.76 -2.66 0.74; Ta -1.66 -1.41 2.51; Ta -3.15 -1.07 -0.19; Ta -1.55 1.54 -2.60; Ta 0.80 2.95 -1.70; Si -1.54 -1.73 -2.65; Si 3.34 -0.53 1.19"}, "moving_most_across_the_top": "Ta, 5.9 Å from the guest", "at_the_end": {"neighbours": {"N": {"count": 3, "shortest_Å": 2.43, "mean_Å": 2.68}, "Si": {"count": 5, "shortest_Å": 2.79, "mean_Å": 3.22}, "Ta": {"count": 13, "shortest_Å": 3.19, "mean_Å": 3.65}}, "charge_e": 1.41, "volume_Å³": 19.8, "moment_μB": 0.0}, "jump_Å": 2.22, "neighbours_left_behind": 5, "other_atoms_that_moved_over_1_Å": ["Ta 2.1", "Si 1.3", "Ta 1.3", "N 1.1", "Ta 1.1"], "band": [[0.0, 0.0], [0.1, 0.31], [0.3, 0.19], [0.6, 0.59], [1.1, 0.66], [1.6, 0.94], [1.8, 0.66], [1.9, 0.73], [2.1, 0.96], [2.2, 0.87], [2.2, 0.82]], "other_bands'_tops_eV": ["1.83", "2.26 (unfinished)", "2.44 (unfinished)", "3.53 (unfinished)"], "moved_with_spin": false, "rise_in_the_cell's_pressure_from_start_to_top_GPa": 1.26}, "notes_on_the_results": {"doubts": ["The end lies under 0.05 eV below the top, on the band or in the single points, so the guest may fall straight back."]}}, {"cell": 3, "took_the_site_of_a_host_atom": "Si", "solution_energy_eV": {"r²SCAN": 2.39, "PBEsol": 2.06, "RPBE": 2.26}, "barrier_eV": {"r²SCAN": 1.27, "PBEsol": 0.88, "RPBE": 1.13}, "top_over_the_element_eV": {"r²SCAN": 3.66, "PBEsol": 2.94, "RPBE": 3.39}, "end_over_start_eV": {"r²SCAN": -0.5, "PBEsol": -1.17, "RPBE": -0.65}, "log10_of_the_hop's_rate_per_s": {"100 °C": {"r²SCAN": -4.3, "PBEsol": 1.0, "RPBE": -2.3, "spread": 5.3}, "400 °C": {"r²SCAN": 3.6, "PBEsol": 6.5, "RPBE": 4.7, "spread": 2.9}}, "host_settled_by_eV": {"r²SCAN": 0.16}, "in_r²SCAN": {"start's_distance_from_the_void_Å": 1.4, "at_the_start": {"neighbours": {"N": {"count": 3, "shortest_Å": 2.31, "mean_Å": 2.54}, "Si": {"count": 3, "shortest_Å": 2.76, "mean_Å": 2.96}, "Ta": {"count": 10, "shortest_Å": 2.73, "mean_Å": 3.3}}, "charge_e": null, "moment_μB": 0.0}, "host_atoms_displaced_over_1_Å_at_the_start": {"Si": 1}, "rise_in_the_cell's_pressure_on_insertion_GPa": 3.91, "estimated_change_at_a_relaxed_volume_eV": {"solution_energy": -0.48, "barrier": -0.06}, "at_the_top": {"neighbours": {"N": {"count": 1, "shortest_Å": 2.51, "mean_Å": 2.51}, "Si": {"count": 4, "shortest_Å": 2.91, "mean_Å": 3.06}, "Ta": {"count": 12, "shortest_Å": 2.92, "mean_Å": 3.49}}, "charge_e": 1.04, "volume_Å³": 20.2, "moment_μB": 0.0, "atoms_near": "N 2.50 0.22 -0.15; Si -1.52 2.40 -0.63; Ta -2.55 -1.23 0.68; Si -1.68 0.56 -2.42; Si 0.97 -1.08 2.64; Ta 2.33 -1.95 0.48; Ta -0.05 -1.45 -2.77; Ta -1.92 1.57 1.91; Ta 2.42 0.82 1.96; N 1.80 -2.14 -1.64; Si -0.43 -2.68 1.91; Ta 0.36 2.19 -2.47; N -0.88 -2.84 -1.50; Ta 2.59 -0.31 -2.23; N -0.97 3.24 0.90"}, "moving_most_across_the_top": "Ta, 4.0 Å from the guest", "at_the_end": {"neighbours": {"N": {"count": 4, "shortest_Å": 2.58, "mean_Å": 2.88}, "Si": {"count": 3, "shortest_Å": 2.94, "mean_Å": 3.02}, "Ta": {"count": 13, "shortest_Å": 2.98, "mean_Å": 3.62}}, "charge_e": 1.27, "volume_Å³": 20.6, "moment_μB": 0.0}, "jump_Å": 2.22, "neighbours_left_behind": 5, "other_atoms_that_moved_over_1_Å": ["Ta 2.3", "Si 1.9", "Si 1.5", "Si 1.2", "Ta 1.0"], "band": [[0.0, 0.0], [0.4, 0.29], [0.6, 0.74], [1.0, 1.1], [1.4, 1.29], [1.5, 1.18], [1.6, 0.95], [1.8, 0.96], [2.1, -0.16], [2.2, -0.42]], "other_bands'_tops_eV": ["1.56 (unfinished)", "2.15 (unfinished)"], "proposed_paths_that_gave_no_band": 1, "moved_with_spin": false, "rise_in_the_cell's_pressure_from_start_to_top_GPa": 0.29}}], "run_times": ["a search for paths on the learned potential PET-MAD-S 1.6 (111 atoms): 3,994 s on 16 vCPUs (Intel Xeon).", "r²SCAN relaxations and elastic bands in our DFT code, for a guest in a void, 11 runs (111 atoms): 18 to 208 s each on one H100.", "searches for saddles and their ends with a learned potential, and not DFT, 6 runs (111 atoms): 6 to 75 s each on one shared H100.", "a search for paths on the learned potential PET-MAD-S 1.6, 4 runs (111 atoms): 991 to 1,744 s each on 4 vCPUs (AMD EPYC, Intel Xeon).", "searches for lower electronic states, and single points in r²SCAN, PBEsol and RPBE, in our DFT code, 7 runs (110 to 111 atoms): 40 to 123 s each on one H100.", "r²SCAN relaxation of an element's crystal in our DFT code (4 atoms): 338 s on 8 vCPUs (AMD EPYC).", "PBEsol relaxation of an element's crystal in our DFT code (4 atoms): 19 s on 8 vCPUs (AMD EPYC).", "RPBE relaxation of an element's crystal in our DFT code (4 atoms): 20 s on 8 vCPUs (AMD EPYC).", "searches for lower electronic states, and single points in r²SCAN, PBEsol and RPBE, in our DFT code, 3 runs (110 atoms): 40 to 50 s each on one H200."]}